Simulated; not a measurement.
{"formula": "K4In2Si8O21", "space_group": "P2_1/c", "property": "electric field gradients and quadrupole couplings", "method": {"name": "r²SCAN", "program": "dft", "known_error": "In our tests on 74 crystals, 83 quadrupole couplings of various elements lay typically 10% from the measured ones, and within 25% four times in five, though small ones can be far off."}, "notes": ["The gradients are for atoms at rest. Vzz is the tensor's principal value of largest size. A coupling is the size of eQVzz/h, for the isotope's tabulated quadrupole moment Q (Stone, IAEA, INDC(NDS)-0833, 2021). A site's number counts its element's sites in the structure's order.", "Spin–orbit coupling is left out, which can move the gradients at and beside In. In our tests it moved some heavy elements' by next to nothing, and Bi's in Bi₂Se₃ by over half.", "The remaining notes are on the crystal's structure and ground state.", "The gap in r²SCAN is typically 20 to 30% too narrow, by our tests."], "caution": "Some of these results are doubtful; see the notes after them.", "structure": {"cell": {"a": 8.393, "b": 11.544, "c": 13.405, "beta": 128.36}, "sites": [["K", "4e", 0.2793, 0.1426, 0.7949], ["K", "4e", 0.2994, 0.5323, 0.8069], ["In", "4e", 0.24, 0.6668, 0.0408], ["Si", "4e", 0.1128, 0.6734, 0.2866], ["Si", "4e", 0.188, 0.542, 0.5042], ["Si", "4e", 0.2069, 0.1311, 0.4981], ["Si", "4e", 0.4759, 0.1639, 0.1653], ["O", "2a", 0, 0, 0], ["O", "4e", 0.0604, 0.1493, 0.5346], ["O", "4e", 0.0994, 0.5608, 0.3564], ["O", "4e", 0.1056, 0.1815, 0.3543], ["O", "4e", 0.1579, 0.7091, 0.8607], ["O", "4e", 0.2878, 0.0028, 0.5089], ["O", "4e", 0.2833, 0.6412, 0.2684], ["O", "4e", 0.297, 0.6534, 0.5905], ["O", "4e", 0.3476, 0.0654, 0.0549], ["O", "4e", 0.4122, 0.2118, 0.5938], ["O", "4e", 0.4608, 0.1535, 0.2778]], "relaxed_in": "r²SCAN", "starting_structure": "a measured one from the Crystallography Open Database"}, "values": {"sites": {"K1": {"Vzz_1e21_V_per_m2": 1.08, "asymmetry": 0.76, "isotope": "39K", "quadrupole_coupling_size_MHz": 1.57, "highest_NQR_line_MHz": 0.858}, "K2": {"Vzz_1e21_V_per_m2": -2.37, "asymmetry": 0.85, "isotope": "39K", "quadrupole_coupling_size_MHz": 3.46, "highest_NQR_line_MHz": 1.92}, "In": {"Vzz_1e21_V_per_m2": 11.1, "asymmetry": 0.11, "Vzz_axis": "at 57° to its shortest bond (to O)", "isotope": "115In", "quadrupole_coupling_size_MHz": 208, "highest_NQR_line_MHz": 34.6}, "Si1": {"Vzz_1e21_V_per_m2": -2.73, "asymmetry": 0.24}, "Si2": {"Vzz_1e21_V_per_m2": -2.9, "asymmetry": 0.08}, "Si3": {"Vzz_1e21_V_per_m2": -3.44, "asymmetry": 0.59}, "Si4": {"Vzz_1e21_V_per_m2": -3.09, "asymmetry": 0.48}, "O1": {"Vzz_1e21_V_per_m2": 9.57, "asymmetry": 0.16, "isotope": "17O", "quadrupole_coupling_size_MHz": 5.92, "highest_NQR_line_MHz": 1.77}, "O2": {"Vzz_1e21_V_per_m2": 7.32, "asymmetry": 0.41, "isotope": "17O", "quadrupole_coupling_size_MHz": 4.53, "highest_NQR_line_MHz": 1.32}, "O3": {"Vzz_1e21_V_per_m2": 7.65, "asymmetry": 0.38, "isotope": "17O", "quadrupole_coupling_size_MHz": 4.73, "highest_NQR_line_MHz": 1.38}, "O4": {"Vzz_1e21_V_per_m2": 7.91, "asymmetry": 0.38, "isotope": "17O", "quadrupole_coupling_size_MHz": 4.9, "highest_NQR_line_MHz": 1.43}, "O5": {"Vzz_1e21_V_per_m2": 6.09, "asymmetry": 0.32, "isotope": "17O", "quadrupole_coupling_size_MHz": 3.77, "highest_NQR_line_MHz": 1.11}, "O6": {"Vzz_1e21_V_per_m2": 6.91, "asymmetry": 0.43, "isotope": "17O", "quadrupole_coupling_size_MHz": 4.28, "highest_NQR_line_MHz": 1.24}, "O7": {"Vzz_1e21_V_per_m2": 7.94, "asymmetry": 0.29, "isotope": "17O", "quadrupole_coupling_size_MHz": 4.92, "highest_NQR_line_MHz": 1.45}, "O8": {"Vzz_1e21_V_per_m2": 5.8, "asymmetry": 0.4, "isotope": "17O", "quadrupole_coupling_size_MHz": 3.59, "highest_NQR_line_MHz": 1.05}, "O9": {"Vzz_1e21_V_per_m2": 8.45, "asymmetry": 0.27, "isotope": "17O", "quadrupole_coupling_size_MHz": 5.23, "highest_NQR_line_MHz": 1.55}, "O10": {"Vzz_1e21_V_per_m2": 8.39, "asymmetry": 0.24, "isotope": "17O", "quadrupole_coupling_size_MHz": 5.19, "highest_NQR_line_MHz": 1.54}, "O11": {"Vzz_1e21_V_per_m2": 5.79, "asymmetry": 0.91, "isotope": "17O", "quadrupole_coupling_size_MHz": 3.58, "highest_NQR_line_MHz": 0.961}}}, "ground_state": {"method": "r²SCAN", "program": "dft", "energy_above_hull_meV_per_atom": 0, "magnetic_order": "none"}, "notes_on_the_results": {"notes": ["Among the atoms of In, Vzz lies along 2 different directions.", "By Löwdin's projections, In's p orbital along the axis of Vzz holds 0.34 electrons, and the two across it 0.39 each on average. These counts move charge from anions to cations, so they compare only between sites with like neighbours, and to about 0.03 electron. In our tests an imbalance of under 0.2 electron followed the gradient poorly.", "Where the asymmetry is near 1, Vzz's sign and axis say little."]}, "run_times": {"this_property": ["r²SCAN single point with electric field gradients (70 atoms, 54 k-points): 23 s on 16 vCPUs (AMD EPYC).", "r²SCAN single point (70 atoms, 54 k-points): 64 s on 16 vCPUs (AMD EPYC).", "Together these used 23 vCPU-minutes."]}}